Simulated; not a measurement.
{"material": "amorphous SiO₂/largely crystalline HfO₂ with an oxide layer of 75% Li and 25% Sc", "family": "dipole layers between amorphous silica and largely crystalline hafnia", "design": {"dopant": "Li", "codopant": "Sc", "share": 25}, "added_cations_1e14_per_cm2": {"Li": 5.44, "Sc": 1.81}, "method": "Learned potentials made this structure. NEP89 quenched the two films, and PET-MAD relaxed them, and then, with every mass set to 25 u, melted the middle of the stack at 5000 K, held it at 3200 K for 4.5 ps, cooled it to 1400 K in 9 ps and then to 100 K, and relaxed it. r²SCAN at 500 eV (PAW, Γ point, dipole correction) then relaxed it for up to 12 steps, towards 0.12 eV/Å. Atoms tagged 0 stayed where the potentials put them, and those tagged 2 moved as one body. The undoped stacks' and crystalline oxides' values were calculated beforehand in the DFT code, with the same PAW files. A threshold shift is the vacuum step of a blank, which is the same stack with a layer of HfO₂, less this stack's.", "check_against_measurements": "This method missed its check: for six elements, differences between mean shifts were 0.32 V off, where 0.25 was allowed and predicting no change gives 0.44. That supports a large change's direction, and not its size. The other quantities are unchecked. No measured shift was compared for Li. Measured with Sc alone, in other stacks: −0.05 V for a whole film of its oxide, with fixed charge taken out (Adachi et al., ECS Transactions 11(4), 157, 2007).", "limits": "There is no silicon channel, gate metal or fixed charge, and the layer was put at the interface by hand. The potentials have no explicit long-range electrostatics. PET-MAD's energies favour large dipoles more than r²SCAN's do, so it probably exaggerates differences between layers. The slab's free faces can set its gap. The melt's height is fixed by an assumed volume for each oxide, which the added thickness mostly repeats.", "note": "This is one small glass. Its step scatters from glass to glass by 0.6 to 1.2 V, depending on the layer, so only the mean of many is a prediction. A state's shares are as the DFT code divides it among the atoms, and another division would give other shares.", "zero_of_the_shifts": "The blank only adds HfO₂ to HfO₂, which should shift nothing, yet its vacuum step lies 0.26 ± 0.05 V from that of the stack with no layer, for an unknown cause. So the zero of these shifts is unsure by about that much, and those from the blank were mostly more negative than the measured ones.", "threshold_shift_of_all_cells_V": {"mean": -0.676, "standard_error": 0.066, "cells": 127, "mean_from_the_stack_with_no_layer": -0.414}, "r2SCAN": {"vacuum_step_hafnia_less_silica_eV": -0.699, "slab_gap_eV": 4.455, "highest_filled_state_shares": {"O": 0.95, "Si": 0.0, "Hf": 0.04, "Sc": 0.0, "Li": 0.0}, "lowest_empty_state_shares": {"O": 0.4, "Si": 0.01, "Hf": 0.57, "Sc": 0.02, "Li": 0.01}, "threshold_shift_V": -0.277, "largest_force_left_eV_per_angstrom": 0.099, "dopants": {"Li": {"effective_coordination_number": 2.75, "oxygen_bond_angstrom": 1.953, "share_of_its_oxygens_on_Si": 0.36, "share_of_its_oxygens_on_Hf": 0.86}, "Sc": {"effective_coordination_number": 4.75, "oxygen_bond_angstrom": 2.035, "share_of_its_oxygens_on_Si": 0.6, "share_of_its_oxygens_on_Hf": 0.8}}, "Si_O_Si_bridges": 43, "oxygens_on_one_Si": 11, "O_O_bonds": 0}, "structure_from_the_learned_potentials": {"cell_angstrom": [10.5, 10.5, 28.0], "elements": "O O O O O O Si O Si Si Si O O O O O Si Si Si O O O O O O Si Si Si O O O Si O O O O Si O O O O Si O O O O Si Si O O Si Si O O Si O O O O O Si Si Si Si O O O Si O O O Si O O Hf O O Hf O Hf O O O Hf O Hf O O O O Hf O Hf Hf Hf Hf O O O O O O Hf O O O Hf O Hf O O O O Hf O O Hf Hf O O O Hf O O Hf O Hf O O O Hf Hf O O O Hf Hf O O O O Hf O O O Sc Li Li O O Li O Sc Li O Li Li O", "tags": "10111001101101000101001001100010000101111001000010001111001111100101010121112212222122111221211121121122211112112222121221122112211122122111222111111111111111", "positions_angstrom": [[7.958, 2.344, 10.286], [5.072, 6.774, 6.639], [4.231, 6.679, 10.515], [8.071, 4.478, 11.769], [10.043, 9.057, 12.543], [7.881, 7.636, 6.302], [1.552, 8.604, 6.644], [4.7, 7.922, 12.862], [3.148, 5.645, 9.881], [4.148, 9.952, 6.477], [8.438, 8.788, 12.457], [4.817, 5.129, 13.025], [2.979, 3.093, 6.546], [3.887, 2.878, 13.16], [3.766, 5.393, 8.369], [9.77, 1.144, 8.734], [4.413, 2.364, 6.778], [4.386, 8.072, 11.293], [8.202, 1.289, 9.137], [3.326, 4.332, 10.853], [1.189, 4.68, 8.128], [5.832, 3.13, 6.47], [1.742, 0.107, 12.556], [2.469, 7.542, 7.509], [9.342, 5.638, 5.581], [8.98, 6.466, 14.256], [2.206, 10.108, 11.094], [9.357, 4.074, 6.027], [6.7, 7.83, 8.493], [0.802, 9.751, 7.508], [1.613, 6.251, 9.868], [0.252, 5.694, 8.989], [4.373, 0.968, 5.929], [9.897, 6.681, 7.989], [2.63, 5.498, 6.046], [7.958, 8.276, 10.982], [3.447, 0.871, 8.931], [7.514, 2.258, 12.964], [0.885, 9.971, 10.149], [5.74, 3.324, 11.266], [9.605, 6.341, 12.715], [7.42, 2.819, 6.75], [1.883, 1.278, 8.748], [0.199, 4.09, 12.595], [0.444, 3.66, 5.94], [4.423, 2.023, 8.366], [1.805, 4.212, 6.671], [0.62, 0.262, 8.747], [7.775, 7.75, 13.605], [3.784, 10.035, 8.069], [9.432, 7.019, 6.448], [6.34, 7.835, 6.916], [2.863, 8.652, 11.279], [9.861, 5.159, 10.2], [6.942, 8.843, 9.808], [9.71, 7.639, 15.126], [8.34, 2.939, 5.341], [7.462, 1.465, 7.683], [10.174, 5.174, 14.98], [3.428, 0.546, 10.528], [4.424, 3.914, 12.002], [9.584, 5.001, 11.789], [0.878, 4.466, 14.055], [3.541, 6.37, 7.094], [8.438, 3.956, 7.426], [7.577, 10.303, 9.508], [2.795, 9.296, 5.772], [7.311, 3.052, 11.625], [5.598, 9.187, 6.352], [0.474, 9.676, 17.197], [0.24, 7.899, 5.905], [0.659, 9.786, 13.5], [7.616, 3.043, 20.64], [8.309, 6.108, 16.794], [2.244, 6.363, 18.551], [8.074, 9.998, 16.538], [7.615, 10.044, 20.641], [3.777, 1.289, 21.138], [1.088, 1.892, 17.684], [1.112, 6.538, 22.233], [7.66, 1.291, 22.598], [10.144, 6.54, 20.839], [10.143, 3.04, 20.841], [7.665, 2.914, 18.535], [2.407, 4.789, 22.609], [1.112, 3.038, 22.233], [0.376, 6.8, 17.618], [1.603, 8.682, 14.264], [3.511, 4.873, 19.006], [7.659, 4.791, 22.596], [6.366, 3.038, 22.227], [3.369, 8.127, 18.943], [9.029, 4.79, 21.125], [2.52, 2.989, 18.472], [6.794, 4.534, 16.065], [4.567, 8.141, 17.16], [10.466, 1.289, 22.653], [2.733, 7.242, 16.644], [6.524, 4.643, 18.071], [5.22, 1.288, 22.659], [5.043, 5.567, 15.573], [5.723, 8.129, 15.406], [1.112, 10.038, 22.233], [10.465, 4.79, 22.655], [2.366, 6.542, 20.652], [2.212, 5.416, 14.049], [9.946, 4.917, 17.173], [8.962, 4.775, 19.005], [3.753, 4.092, 14.822], [10.142, 10.038, 20.842], [1.201, 4.561, 18.056], [3.672, 1.376, 18.968], [4.89, 10.039, 20.846], [6.366, 6.538, 22.226], [2.407, 1.292, 22.61], [5.219, 8.288, 22.658], [6.994, 9.582, 14.952], [9.03, 1.289, 21.126], [8.909, 1.286, 18.964], [2.364, 3.043, 20.65], [7.617, 6.543, 20.64], [7.556, 6.495, 18.575], [8.53, 3.414, 16.726], [2.407, 8.291, 22.607], [3.779, 8.288, 21.136], [8.778, 8.248, 18.959], [0.87, 8.07, 16.128], [5.219, 4.789, 22.658], [7.658, 8.29, 22.595], [6.242, 1.762, 17.929], [9.215, 9.988, 18.096], [4.742, 1.374, 16.552], [10.465, 8.288, 22.655], [4.89, 3.039, 20.846], [5.96, 7.479, 18.278], [6.366, 10.038, 22.228], [9.03, 8.289, 21.125], [3.499, 3.108, 16.659], [5.599, 0.443, 14.865], [4.871, 10.014, 17.409], [4.891, 6.538, 20.844], [3.777, 4.788, 21.137], [2.364, 10.045, 20.651], [5.638, 3.034, 15.366], [7.616, 5.516, 14.445], [1.277, 1.383, 15.826], [2.615, 7.223, 13.391], [5.647, 0.185, 19.013], [3.027, 0.589, 15.687], [10.494, 0.376, 14.479], [2.692, 10.174, 18.783], [5.488, 8.982, 10.526], [5.83, 6.631, 13.942], [8.886, 1.185, 13.479], [1.477, 3.189, 14.842], [5.917, 1.993, 13.797], [3.737, 10.383, 14.14], [7.778, 10.114, 13.125]]}, "structure_after_r2SCAN": {"cell_angstrom": [10.5, 10.5, 28.0], "elements": "O O O O O O Si O Si Si Si O O O O O Si Si Si O O O O O O Si Si Si O O O Si O O O O Si O O O O Si O O O O Si Si O O Si Si O O Si O O O O O Si Si Si Si O O O Si O O O Si O O Hf O O Hf O Hf O O O Hf O Hf O O O O Hf O Hf Hf Hf Hf O O O O O O Hf O O O Hf O Hf O O O O Hf O O Hf Hf O O O Hf O O Hf O Hf O O O Hf Hf O O O Hf Hf O O O O Hf O O O Sc Li Li O O Li O Sc Li O Li Li O", "tags": "10111001101101000101001001100010000101111001000010001111001111100101010121112212222122111221211121121122211112112222121221122112211122122111222111111111111111", "positions_angstrom": [[7.902, 2.297, 10.302], [5.072, 6.774, 6.639], [4.188, 6.62, 10.526], [7.858, 4.452, 11.623], [9.877, 8.938, 12.444], [7.881, 7.636, 6.302], [1.552, 8.604, 6.644], [4.625, 7.917, 12.811], [3.101, 5.62, 9.859], [4.148, 9.952, 6.477], [8.27, 8.671, 12.427], [4.588, 4.998, 12.908], [2.979, 3.093, 6.546], [3.66, 2.73, 13.002], [3.766, 5.393, 8.369], [9.77, 1.144, 8.734], [4.413, 2.364, 6.778], [4.33, 8.05, 11.242], [8.202, 1.289, 9.137], [3.182, 4.245, 10.73], [1.189, 4.68, 8.128], [5.832, 3.13, 6.47], [1.651, -0.033, 12.558], [2.469, 7.542, 7.509], [9.342, 5.638, 5.581], [8.719, 6.288, 14.161], [2.164, 10.077, 11.077], [9.357, 4.074, 6.027], [6.7, 7.83, 8.493], [0.802, 9.751, 7.508], [1.579, 6.266, 9.861], [0.252, 5.694, 8.989], [4.373, 0.968, 5.929], [9.897, 6.681, 7.989], [2.63, 5.498, 6.046], [7.846, 8.191, 10.934], [3.447, 0.871, 8.931], [7.301, 2.229, 12.938], [0.841, 9.968, 10.14], [5.572, 3.209, 11.156], [9.408, 6.229, 12.64], [7.42, 2.819, 6.75], [1.883, 1.278, 8.748], [-0.057, 3.939, 12.464], [0.444, 3.66, 5.94], [4.423, 2.023, 8.366], [1.805, 4.212, 6.671], [0.62, 0.262, 8.747], [7.554, 7.604, 13.51], [3.784, 10.035, 8.069], [9.432, 7.019, 6.448], [6.34, 7.835, 6.916], [2.81, 8.616, 11.177], [9.795, 5.12, 10.126], [6.888, 8.847, 9.79], [9.441, 7.453, 15.042], [8.34, 2.939, 5.341], [7.462, 1.465, 7.683], [9.893, 4.982, 14.855], [3.384, 0.534, 10.531], [4.241, 3.78, 11.891], [9.389, 4.922, 11.676], [0.616, 4.316, 13.92], [3.541, 6.37, 7.094], [8.438, 3.956, 7.426], [7.565, 10.293, 9.499], [2.795, 9.296, 5.772], [7.136, 3.001, 11.578], [5.598, 9.187, 6.352], [0.181, 9.46, 17.147], [0.24, 7.899, 5.905], [0.484, 9.647, 13.416], [7.182, 2.79, 20.49], [7.984, 5.878, 16.646], [1.883, 6.128, 18.412], [7.776, 9.802, 16.422], [7.182, 9.791, 20.49], [3.344, 1.036, 20.987], [0.646, 1.768, 17.505], [0.678, 6.285, 22.082], [7.226, 1.038, 22.447], [9.71, 6.287, 20.688], [9.709, 2.787, 20.69], [7.3, 2.67, 18.384], [1.973, 4.536, 22.458], [0.678, 2.785, 22.082], [0.043, 6.568, 17.463], [1.363, 8.503, 14.185], [3.135, 4.624, 18.86], [7.225, 4.538, 22.445], [5.933, 2.785, 22.076], [2.991, 7.898, 18.807], [8.596, 4.536, 20.974], [2.137, 2.76, 18.333], [6.492, 4.31, 15.909], [4.237, 7.892, 17.036], [10.032, 1.036, 22.503], [2.416, 7.002, 16.501], [6.176, 4.4, 17.89], [4.786, 1.035, 22.508], [4.747, 5.364, 15.439], [5.487, 7.899, 15.351], [0.679, 9.785, 22.083], [10.032, 4.537, 22.504], [1.932, 6.289, 20.501], [1.947, 5.259, 13.89], [9.604, 4.671, 17.05], [8.585, 4.534, 18.856], [3.472, 3.887, 14.705], [9.708, 9.785, 20.691], [0.813, 4.345, 18.004], [3.247, 1.119, 18.795], [4.456, 9.786, 20.695], [5.932, 6.284, 22.076], [1.973, 1.039, 22.459], [4.785, 8.034, 22.508], [6.691, 9.388, 14.85], [8.596, 1.036, 20.975], [8.523, 1.044, 18.829], [1.931, 2.79, 20.499], [7.183, 6.289, 20.489], [7.207, 6.262, 18.424], [8.186, 3.168, 16.569], [1.973, 8.038, 22.456], [3.345, 8.035, 20.985], [8.398, 8.008, 18.806], [0.579, 7.884, 16.04], [4.786, 4.535, 22.507], [7.225, 8.037, 22.444], [5.865, 1.521, 17.83], [8.898, 9.759, 17.995], [4.393, 1.146, 16.447], [10.031, 8.034, 22.504], [4.457, 2.785, 20.695], [5.578, 7.195, 18.184], [5.933, 9.784, 22.077], [8.596, 8.035, 20.974], [3.132, 2.876, 16.518], [5.292, 0.235, 14.754], [4.537, 9.764, 17.281], [4.457, 6.285, 20.693], [3.344, 4.535, 20.986], [1.931, 9.792, 20.5], [5.298, 2.817, 15.243], [7.351, 5.337, 14.306], [0.989, 1.246, 15.686], [2.336, 7.055, 13.293], [5.299, -0.097, 18.893], [2.696, 0.354, 15.582], [10.264, 0.233, 14.353], [2.317, 9.893, 18.626], [5.41, 8.978, 10.461], [5.597, 6.469, 13.851], [8.63, 1.066, 13.448], [1.221, 3.035, 14.684], [5.645, 1.782, 13.673], [3.444, 10.148, 14.053], [7.588, 9.99, 13.082]]}, "run_times": ["melt and quench of 2 cells with the learned potential PET-MAD, 64 runs (158 atoms): 2,094 to 6,253 s each on 4 vCPUs (AMD EPYC, Intel Xeon).", "r²SCAN relaxation, 127 runs (158 atoms): 86 to 1,004 s each on 16 vCPUs (AMD EPYC, Intel Xeon).", "HSE06 single point, 4 runs (158 atoms): 359 to 595 s each on 16 vCPUs (AMD EPYC, Intel Xeon)."]}